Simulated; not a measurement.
{"formula": "MnS", "space_group": "Fm-3m", "property": "barrier to an ion's migration", "of": {"ion": "S", "charge": -2, "mechanism": "vacancy", "path": "the easiest"}, "method": {"name": "r²SCAN in a supercell, on paths from nudged elastic bands in the learned potential PET-OMat", "program": "The DFT code, with UPET 0.3.1 and ASE 3.30 for the paths", "known_error": "For doubly charged ions in magnets we have compared only two barriers with measurements, and r²SCAN+U was within the measured range for Co in CoO, and 0.4 eV above it for Ni in NiO, where half of that came from a saddle that ended in a higher electronic state."}, "notes": ["The barrier is the least energy, above the lowest form of one isolated vacancy, at which the hops that were found join into an endless path. The energy to make the vacancy, its binding to other defects, and zero-point motion are left out.", "The supercell has 64 atoms and repeats every 10.3 Å, with the crystal's lattice held. The vacancy is made by removing S²⁻, against a uniform background charge, so no polaron goes with it.", "The potential's own figures and the size corrections come from structures that the learned potential PET-OMat relaxed and DFT didn't. The potential was trained on PBE, and has no notion of charge.", "Each energy has its own size correction, for the strain between the defect and its periodic copies, which the potential finds in a cell of 256 atoms. By a sum over point charges, the charge's interaction with its copies makes the barrier too high by about 0.6 eV divided by the static permittivity, which wasn't calculated.", "The search follows a limited number of forms and hops, and can miss a lower path.", "Fixed settings of the search for hops, unless a run says otherwise: BFGS relaxes the defect's forms to 0.015 eV/Å or for 150 steps, whichever comes first. Each hop is first relaxed halfway along, in up to 5 of the roomiest ways past the atoms in between. Only hops that may bear on a barrier, and a few more, get a band, by one of those ways. Another way gets one only if its middle lies below that band's top, so a lower way can be missed. A band starts with 5 to 9 images between its ends, and has springs of 1 eV/Å² and the improved tangent. FIRE moves it to 0.3 eV/Å or for 25 steps, and then, with its top image climbing and looser limits for the others, to 0.04 eV/Å or for 80 steps. A band that passes a resting place is split there. A top image that hasn't settled is then moved on its own, by BFGS. A hop is given up if its ends relax to other places, if over 0.12 eV/Å is left on its top image, or if an atom jumps over 2.2 Å between images. In a larger cell BFGS relaxes each form and saddle to 0.01 eV/Å or for 110 steps, with a saddle kept from moving along its unstable mode, or along its band if none is found. It counts as lost there if its fastest atom's distance to one of its 4 nearest neighbours changes by over 0.3 Å. Any band still running 120 minutes into the search is stopped, and so is any relaxation at 180 minutes.", "Fixed settings of the denser bands in PET-OMat: up to 12 hops that still have no saddle, and may decide the easiest path or the barrier that was asked for, get such bands from two starts, and keep the lower. Those have 7 to 35 images between their ends, whatever number the run has set, and springs of 5 eV/Å². FIRE moves them whole for up to 250 steps, and only then do their top images climb, by BFGS. They are given up 220 minutes into the search, and in this potential the search's other two limits on time are 180 minutes longer than usual.", "Fixed settings of DFT's correction of a hop: it takes up to 10 quasi-Newton steps, which start from the potential's force constants and move no atom over 0.2 Å. They end once the next is predicted to change the energy by under 0.02 eV, or 0.06 after the last that is allowed, and that change is added. A saddle whose first forces reach 0.15 eV/Å (rms) is also tested by a step off it, if any step is left.", "The remaining notes are on the crystal's structure and ground state.", "A real form can lie above another if it is made at high pressure or temperature. DFT can also misrank two forms, as r²SCAN puts rutile above anatase, and hcp Co above bcc.", "The competing phase MnS in space group F-43m has its ions in tetrahedra, and isn't the usual form, which is rock salt.", "r²SCAN can choose the wrong magnetic order, or give one to a crystal that really has none."], "caution": "Some of these results are doubtful; see the notes after them.", "structure": {"cell": {"a": 5.168}, "sites": [["Mn", "4a", 0, 0, 0], ["S", "4b", 0.5, 0.5, 0.5]], "relaxed_in": "r²SCAN", "starting_structure": "a measured one from the Crystallography Open Database"}, "values": {"barrier_eV": 1.46, "path_crosses_the_crystal": "in all three directions", "hops_calculated_in_DFT": [{"between": "two S sites", "length_Å": 3.65, "direction": "along ⟨110⟩", "saddle_above_the_lowest_form_eV": 1.46}], "neighbours_of_the_moving_ion": {"at_the_limiting_saddle": "4 Mn at 2.30 to 2.61 Å and 4 S at 3.11 to 3.58 Å", "nearest_other_atom_there": "Mn at 3.63 Å", "nearest_Mn_there_had_they_not_moved": "1.88 to 2.88 Å", "nearest_Mn_when_it_is_on_its_lattice_site": "6 at 2.58 Å"}, "size_correction_in_the_barrier_eV": -0.06, "by_the_learned_potential_alone": {"barrier_eV": 1.36, "energies_along_the_limiting_hop_without_size_correction_eV": [0.0, 0.27, 0.82, 1.27, 1.42, 1.3, 0.85, 0.28, 0.0], "limiting_hop_bows_by_Å": 0.5}}, "ground_state": {"method": "r²SCAN", "program": "dft", "energy_above_hull_meV_per_atom": 45, "magnetic_order": "antiferromagnetic"}, "notes_on_the_results": {"notes": ["The supercell's net moment is 0.0 μB with the vacancy at rest, and 0.0 at the saddle. Each was started from one pattern of spins, and other states of the spins or orbitals, which weren't searched, could shift the barrier.", "On the potential's vacancy and saddle, r²SCAN found forces of 0.18 eV/Å (rms). Relaxing them in r²SCAN moved atoms by up to 0.12 Å. That took 2 steps for the vacancy and 2 steps for the saddle.", "Of 2 candidate hops, the potential has a finished band for 1. Those with no finished band include one of 5.17 Å along ⟨100⟩, whose roughly relaxed middle lies at 3.59 eV.", "To the potential this lattice is stretched, with a mean tension of 2.5 GPa, which can shift its own values. PET-OMat takes no spins as input, and learned mostly from parallel ones.", "In the supercell the potential has 1.42 eV for the saddle that limits its own easiest path, and on the same structures, with no atom moved, a second potential, MACE-MPA-0, has 1.35 eV.", "The remaining notes are on the crystal's structure and ground state.", "The crystal lies 45 meV per atom above another structure of this formula, a measured one (COD 9008854) in space group F-43m.", "In its magnetic order, a distortion strains the crystal by up to 0.4%, which is averaged out in the structure that is given.", "Without a U, the gap in r²SCAN of a compound with moments on an open d shell can be several times too narrow."]}, "run_times": {"this_property": ["The learned potential PET-OMat, relaxations and nudged elastic bands for a vacancy's hops, then single points of the smaller cell in MACE-MPA-0 (63 atoms, at least 1 path, minima and saddles relaxed again with 255 atoms): 69 s on 16 vCPUs (AMD EPYC).", "The learned potential PET-OMat, finite-difference Hessian to precondition DFT's steps, 2 runs (63 atoms): 41 to 42 s each on 4 vCPUs (AMD EPYC).", "r²SCAN single point, 7 runs (63 atoms, 1 k-point, spin-polarised, charged cell): 23 to 26 s each on 4 vCPUs (AMD EPYC), summing to 2.8 min.", "Together these used 35 vCPU-minutes."]}}